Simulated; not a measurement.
{"formula": "Zr4AuZnC2", "space_group": "P-6m2", "property": "plasma frequency and Fermi velocity", "method": {"name": "r²SCAN", "program": "The DFT code and BoltzTraP2 26.3.1", "known_error": "In our tests on 28 metals, its plasma frequencies missed the measured ones by 13% in the median and were mostly too high, most of all in the magnets Fe and FeSn, at 1.7 and 2.6 times the measured."}, "notes": ["BoltzTraP2 interpolated the bands from 5470 irreducible k-points. The sums over the Fermi surface are at 300 K, without spin–orbit coupling. The plasma frequency is Drude's, unscreened. All electrons are taken to have one mean free path λ, which isn't calculated. Correlations that make electrons heavier are left out."], "structure": {"cell": {"a": 3.326, "c": 14.218}, "sites": [["Zr", "2g", 0, 0, 0.3381], ["Zr", "2h", "1/3", "2/3", 0.1575], ["Au", "1a", 0, 0, 0], ["Zn", "1d", "1/3", "2/3", 0.5], ["C", "2i", "2/3", "1/3", 0.2491]], "relaxed_in": "r²SCAN", "starting_structure": "a calculated one from the Open Quantum Materials Database"}, "values": {"plasma_frequency_eV": 3.15, "rms_fermi_velocity_1e5_m_per_s": 3.19, "resistivity_times_mean_free_path_1e-16_ohm_m2": 18.5, "lowest_plasma_frequency_eV": 1.92, "highest_plasma_frequency_eV": 3.61, "resistivity_times_mean_free_path_along_best_axis_1e-16_ohm_m2": 14.2, "resistivity_times_mean_free_path_along_worst_axis_1e-16_ohm_m2": 45.9}, "ground_state": {"method": "r²SCAN", "program": "dft", "energy_above_hull_meV_per_atom": 100, "magnetic_order": "none"}, "notes_on_the_results": {"notes": ["The plasma frequency is 3.61 eV in the ab plane and 1.92 along c, with a root mean square of 3.15. On their own k-mesh, these sums have 0.64 states per eV and atom at the Fermi level.", "The resistivity times λ is 14.2 × 10⁻¹⁶ Ω m² in the ab plane and 45.9 along c, with a harmonic mean of 18.5."]}, "run_times": {"this_property": ["r²SCAN single point with band energies, 2 runs (8 atoms, 432 k-points): 18 s (bands at 132 k-points) and 20 s (bands at 72 k-points) on 4 vCPUs.", "r²SCAN single point with band energies, 11 runs (8 atoms, 432 k-points): from 13 s to 40 s (both of those: bands at 320 k-points) on 16 vCPUs, summing to 3.8 min.", "BoltzTraP2, band interpolation and Boltzmann transport, 5 runs (8 atoms, 5 bands): from 5 s (72 irreducible k-points) to 41 s (1,960 irreducible k-points) on 4 vCPUs (AMD EPYC), summing to 68 s.", "BoltzTraP2, band interpolation and Boltzmann transport (8 atoms, 5 bands, 5,470 irreducible k-points): 5.4 min on 32 vCPUs (AMD EPYC).", "Together these used 4.0 vCPU-hours."]}}